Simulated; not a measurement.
{"formula": "Sr3TiNb2O9", "space_group": "P-3m1", "property": "electric field gradients and quadrupole couplings", "method": {"name": "r²SCAN+U (U = 1.4 eV on Ti)", "program": "dft", "known_error": "In our tests on 74 crystals, none a known magnet or with a U, 83 quadrupole couplings lay typically 10% from the measured ones, but small ones can be far off, and in four salts with nearly degenerate d orbitals Fe's Mössbauer splittings were mostly 1.6 to 3 times too large."}, "notes": ["The remaining notes are on the crystal's structure and ground state.", "r²SCAN+U can choose the wrong magnetic order, or give one to a crystal that really has none."], "caution": "Some of these results are doubtful; see the notes after them.", "structure": {"cell": {"a": 5.652, "c": 6.928}, "sites": [["Sr", "1a", 0, 0, 0], ["Sr", "2d", "1/3", "2/3", 0.3384], ["Ti", "1b", 0, 0, 0.5], ["Nb", "2d", "1/3", "2/3", 0.8286], ["O", "3e", 0.5, 0, 0], ["O", "6i", 0.1654, 0.8346, 0.6648]], "relaxed_in": "r²SCAN+U (U = 1.4 eV on Ti)", "starting_structure": "a calculated one from the Alexandria database"}, "values": {"sites": null}, "ground_state": {"method": "r²SCAN+U", "program": "dft", "energy_above_hull_meV_per_atom": 2, "magnetic_order": "ferromagnetic", "kind_of_order_is_decided_in_this_method": false}, "notes_on_the_results": {"notes": ["The run for the nuclei lost most of the crystal's weak moments, so its values aren't those of the magnetic state.", "The gradients are for atoms at rest. Vzz is the tensor's principal value of largest size, in 10²¹ V/m², and η its asymmetry. C_Q is the size of eQVzz/h, for ⁹³Nb, which has spin 9/2 and Q = −320 mb (Stone, IAEA, INDC(NDS)-0833, 2021). A site's number counts its element's sites in the structure's order. None is given as a value, since a gradient at Nb didn't settle.", "The gradient at Nb didn't settle, since its Vzz of about −0.13 changes by 0.06 on a coarser mesh of k-points.", "Vzz at other sites: Sr1 −0.64, Sr2 +0.38, Ti +0.08, O1 −0.19, O2 +0.06.", "At another element's site that isn't called unsure, a coarser mesh of k-points may change the gradient by up to a quarter, or by 0.04 × 10²¹ V/m² where it is small.", "The remaining notes are on the crystal's structure and ground state.", "The magnetic order is undecided, since the lowest states are too close to rank with confidence.", "The ground state's Fermi level lies about 0.9 eV above a gap of about 2.8 eV, with 2 electrons between them for every 15 atoms.", "The crystal comes out as a metal with its U, which suits insulators: a U favours moments, and an order of charges or orbitals that would open a gap can be missed."]}, "run_times": {"this_property": ["r²SCAN+U single point with electric field gradients, 2 runs (15 atoms, spin-polarised): 23 s (525 k-points) and 55 s (972 k-points) on 16 vCPUs (AMD EPYC)."]}}